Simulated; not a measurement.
{"formula": "VFeNiRh", "space_group": "Pmmm", "property": "magnetic moments under pressure", "method": {"name": "r²SCAN, from cells of slightly less and more volume with the shape and atoms relaxed, at 0 K", "program": "dft", "known_error": "In our tests of r²SCAN on three strongly magnetic metals, the net moment's fall with pressure was within 12% of the measured one in two of them, but three times too small in YFe₂, and in 29 crystals whose d ln m/d ln V was 1 or more, another meta-GGA found no magnetic order in half, and typically differed by a factor of two in the rest."}, "notes": ["The remaining notes are on the crystal's structure and ground state.", "r²SCAN can give a metal moments that are too large, or that the real one lacks, and can choose the wrong order."], "values": {"log_moment_slope_with_log_volume": 1.38, "hydrostatic_bulk_modulus_GPa": 201}, "structure": {"cell": {"a": 3.637, "b": 3.639, "c": 3.73}, "sites": [["V", "1a", 0, 0, 0], ["Fe", "1d", 0.5, 0, 0.5], ["Ni", "1g", 0, 0.5, 0.5], ["Rh", "1f", 0.5, 0.5, 0]], "relaxed_in": "r²SCAN", "starting_structure": "a calculated one from the Alexandria database"}, "ground_state": {"method": "r²SCAN", "program": "dft", "energy_above_hull_meV_per_atom": 0, "magnetic_order": "ferrimagnetic"}, "notes_on_the_results": {"notes": ["With 2% less and more volume (steps of 0.02 in ln V), and the shape and atoms relaxed, in the same magnetic order, the pressure changes by +4.22 and −3.83 GPa, which is a bulk modulus of 201 GPa. Each 1% of volume changes a by 0.37%, b by 0.28% and c by 0.35%.", "The integral of the spin density's size, which is 1.40 μB per atom, changes by −2.76% when squeezed and by +2.74% when stretched, so d ln m/d ln V is 1.38. The net moment changes by +0.004 and −0.005 μB per formula unit."]}, "run_times": {"this_property": ["r²SCAN relaxation in a fixed cell, 6 runs (4 atoms, 4,056 k-points, spin-polarised, 1 step): 15 to 20 s each on 16 vCPUs (AMD EPYC), summing to 1.9 min."]}}